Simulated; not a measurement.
{"formula": "BiCd4O(BO3)3", "space_group": "Cm", "property": "spontaneous polarisation and its reversal", "method": {"name": "r²SCAN, by the Berry phase along a path from a relaxed non-polar structure, at 0 K", "program": "The DFT code, with our own scripts for that structure, the path, the branch and the barrier", "known_error": "No measurement tests this route's polarisation, but those of 22 ferroelectric phases were typically 28% from the measured ones in our tests."}, "notes": ["The polarisation by this route is the change from the reference, a non-polar structure halfway to the reversed crystal, on the one branch that the Berry phase follows over 8 points of a path from there to the crystal, which are interpolated and not relaxed. It is the charge that this route carries, and one that moves other atoms, or turns whole molecules, can give another size or the opposite sign.", "The components add as vectors along the cell's oblique axes, and so aren't projections.", "The reference was relaxed with its symmetry held, and is given with its own axes, origin and order of sites.", "The reference is the top of the path. Another route could be easier.", "The ideal field comes from the path's steepest slope of the energy against the polarisation, with the whole crystal turning over at once. Real crystals switch at far lower fields, by moving the walls between domains, if they don't break down first.", "References were sought only in the crystal's primitive cell. An antipolar order that needs a larger cell wasn't tried, and could lie far lower, even below the crystal.", "Where a cation has a lone pair, as Pb, Bi and Sn can, r²SCAN can greatly overstate the polar distortion, as it did in PbTiO₃ and Sn₂P₂S₆.", "The values leave out spin–orbit coupling."], "caution": "Some of these results are doubtful; see the notes after them.", "structure": {"cell": {"a": 8.003, "b": 15.795, "c": 3.533, "beta": 99.86}, "sites": [["Bi", "2a", 0.0052, 0, -0.0053], ["Cd", "4b", 0.1482, 0.3854, 0.3417], ["Cd", "4b", 0.272, 0.1814, 0.6478], ["B", "2a", 0.3859, 0, 0.719], ["B", "4b", 0.4583, 0.3012, 0.0948], ["O", "2a", 0.213, 0, 0.5936], ["O", "2a", 0.8183, 0, 0.4242], ["O", "4b", 0.098, 0.1464, 0.0827], ["O", "4b", 0.3008, 0.3229, 0.898], ["O", "4b", 0.4785, 0.2298, 0.3165], ["O", "4b", 0.4696, 0.0763, 0.7789]], "relaxed_in": "r²SCAN", "starting_structure": "a measured one from the Crystallography Open Database"}, "values": {"spontaneous_polarisation_μC_per_cm2": null, "switching_barrier_upper_bound_meV_per_atom": 311, "polar_well_depth_upper_bound_meV_per_atom": null, "ideal_switching_field_upper_bound_MV_per_cm": 194, "polarisation_by_this_route_μC_per_cm2": 42.5, "its_components_along_the_axes_μC_per_cm2": {"a": -20.4, "c": 33.9}, "quanta_between_branches_μC_per_cm2": {"a": 58.3, "c": 25.7}, "shifts_along_the_polarisation_Å": {"Bi": 0.08, "Cd1": -0.13, "Cd2": 0.73, "B1": -0.19, "B2": 0.62, "O1": 0.35, "O2": -0.2, "O3": 0.59, "O4": 0.09, "O5": -0.34, "O6": -0.42}, "reference_band_gap_eV": 2.23, "reference_energy_above_the_crystal_meV_per_atom": 311, "reference_structure": {"space_group": "Cmmm", "cell": {"a": 8.446, "b": 15.307, "c": 3.363}, "sites": [["Bi", "2a", 0, 0, 0], ["Cd", "8q", 0.1976, 0.3606, 0.5], ["B", "2b", 0.5, 0, 0], ["B", "4i", 0, 0.2045, 0], ["O", "4h", 0.1994, 0, 0.5], ["O", "4i", 0, 0.4178, 0], ["O", "4j", 0, 0.2663, 0.5], ["O", "8p", 0.1414, 0.1631, 0]]}}, "ground_state": {"method": "r²SCAN", "program": "dft", "energy_above_hull_meV_per_atom": 3, "magnetic_order": "none"}, "notes_on_the_results": {"notes": ["The polarisation is given as this route's and not as the crystal's, since the route breaks covalent bonds of B and O, and so doesn't show that a field could reverse the crystal.", "The shifts of the crystal's sites run from the reference to the crystal, and are measured from the mean of the O atoms. The largest shift in any direction is 1.05 Å, of Cd.", "The path has a gap at every point that was calculated.", "The reference lies so high that it says little of how firmly the crystal is polar, and no depth is given for the polar well.", "The search went on to far references, which take a large shear, or a shift of over 1.2 Å for some atom or 0.56 Å as a root mean square, but any that DFT was given couldn't be relaxed, or changed too far as it relaxed.", "The remaining notes are on the crystal's structure and ground state.", "Without spin–orbit coupling, a wide gap in r²SCAN of an oxide of Bi is typically within about 10% of the measured edge of absorption."]}, "run_times": {"this_property": ["r²SCAN relaxation, 3 runs (18 atoms): from 9 s (48 k-points, 9 steps) to 75 s (60 k-points, 31 steps) on 16 vCPUs, summing to 2.0 min.", "r²SCAN relaxation (18 atoms, 40 k-points, 2 steps): 8 s on 4 vCPUs (AMD EPYC).", "r²SCAN single point (18 atoms, 192 k-points): 37 s on 4 vCPUs (Intel Xeon).", "r²SCAN single point (18 atoms, 168 k-points): 22 s on 16 vCPUs (Intel Xeon).", "r²SCAN single point with band energies (18 atoms, 40 k-points, bands at 78 k-points): 10 s on 16 vCPUs (Intel Xeon).", "r²SCAN single point with band energies, 2 runs (18 atoms, 40 k-points): 18 s (bands at 11 k-points) and 26 s (bands at 35 k-points) on 4 vCPUs (Intel Xeon).", "r²SCAN single point with Berry-phase polarisation (18 atoms, 160 k-points): 44 s on 4 vCPUs (Intel Xeon).", "r²SCAN single point with Berry-phase polarisation, 7 runs (18 atoms, 160 k-points): 10 to 23 s each on 16 vCPUs (Intel Xeon), summing to 1.9 min.", "Together these used 81 vCPU-minutes."]}}